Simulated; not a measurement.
{"formula": "C17H13N3O6", "space_group": "P-1", "property": "orbital make-up of the electronic states", "method": {"name": "r²SCAN+rVV10, with Löwdin's projections of the states", "program": "our DFT code", "known_error": "In our tests on 61 crystals, our DFT code and VASP agreed within 0.05 eV on a centre and 1 point on a share nine times in ten, but another choice of orbitals often changes a share by 10 to 60% of itself, and typically moves a centre by 0.1 eV, or by 0.3 for an early metal's d and 0.7 for a metal's p."}, "notes": ["Our DFT code projects the states on free atoms' orbitals, made orthogonal by Löwdin's method, and our own script averages over energy, so counts and shares are approximate.", "A shell's centre is the mean energy of the middle 80% of its filled states, over all its element's atoms, and its marks are the means around their 10% and 90% points. Its count includes its share of the bonds, so a formally empty shell has one too.", "What a shell has below the lowest energy that is counted, as in the 2s bands of N, O and F, is left out, so its count can be short.", "Energies are from the valence-band top, and states are counted down to −12 eV. A shell may have gaps between its marks, so its centre is a mean and needn't be a level. Weight in a distant band can pull a mark far out, and the centre too.", "The shares of the highest filled and the lowest empty state are means over any states that are degenerate with them. Those within 0.3 eV can differ, since a flatter band nearby can outweigh that state.", "The rest of the states lies in shells that aren't named, such as most elements' outer s, or in no orbital, as between the atoms."], "caution": "The crystal's structure or ground state is in some doubt; see the notes after the results.", "structure": {"cell": {"a": 8.558, "b": 9.644, "c": 9.979, "alpha": 93.44, "beta": 111.66, "gamma": 96.66}, "sites": [["C", "2i", 0.0144, 0.2759, 0.0944], ["C", "2i", 0.0353, 0.3616, 0.6268], ["C", "2i", 0.0585, 0.4516, 0.5267], ["C", "2i", 0.0964, 0.6321, 0.3265], ["C", "2i", 0.1024, 0.8256, 0.7274], ["C", "2i", 0.1135, 0.7378, 0.8362], ["C", "2i", 0.193, 0.4481, 0.4771], ["C", "2i", 0.2113, 0.536, 0.3788], ["C", "2i", 0.2106, 0.8371, 0.653], ["C", "2i", 0.2466, 0.6573, 0.8641], ["C", "2i", 0.3408, 0.0067, 0.0864], ["C", "2i", 0.3427, 0.7586, 0.6924], ["C", "2i", 0.3612, 0.666, 0.7957], ["C", "2i", 0.3755, 0.125, 0.8835], ["C", "2i", 0.3956, 0.9188, 0.1923], ["C", "2i", 0.4275, 0.0336, 0.9923], ["C", "2i", 0.4613, 0.1475, 0.7925], ["H", "2i", 0.0367, 0.3827, 0.0691], ["H", "2i", 0.0314, 0.7942, 1.0068], ["H", "2i", 0.1133, 0.7017, 0.2501], ["H", "2i", 0.1351, 0.2493, 0.1658], ["H", "2i", 0.1234, 0.2873, 0.6657], ["H", "2i", 0.1952, 0.907, 0.5697], ["H", "2i", 0.2298, 0.0567, 0.0735], ["H", "2i", 0.2808, 0.3733, 0.5159], ["H", "2i", 0.2666, 0.1769, 0.8739], ["H", "2i", 0.3136, 0.5311, 0.3402], ["H", "2i", 0.3299, 0.9013, 0.2654], ["H", "2i", 0.4199, 0.2161, 0.7079], ["H", "2i", 0.4636, 0.6036, 0.8245], ["O", "2i", 0.0479, 0.0123, 0.216], ["O", "2i", 0.1121, 0.0833, 0.4431], ["O", "2i", 0.2421, 0.5865, 0.0796], ["O", "2i", 0.3248, 0.4485, 0.9479], ["O", "2i", 0.4146, 0.2923, 0.336], ["O", "2i", 0.437, 0.8461, 0.5218], ["N", "2i", 0.0305, 0.084, 0.3136], ["N", "2i", 0.2722, 0.5566, 0.9715], ["N", "2i", 0.4638, 0.7721, 0.6205]], "relaxed_in": "r²SCAN+rVV10", "starting_structure": "a measured one from the Crystallography Open Database"}, "values": {"filled_shells": {"C 2p": {"electrons_per_atom": 2.8, "centre_eV": -4.8, "lower_mark_eV": -9.2, "upper_mark_eV": -1.2}, "H 1s": {"electrons_per_atom": 0.7, "centre_eV": -5.62, "lower_mark_eV": -9.7, "upper_mark_eV": -2.8}, "O 2p": {"electrons_per_atom": 4.3, "centre_eV": -4.05, "lower_mark_eV": -8.8, "upper_mark_eV": -1.7}, "N 2p": {"electrons_per_atom": 1.8, "centre_eV": -8.34, "lower_mark_eV": -9.2, "upper_mark_eV": -6.9}}, "shares_within_0.3_eV_of_the_valence_band_top_percent": {"C 2p": 97, "O 2p": 2, "the rest": 1}, "shares_within_0.3_eV_of_the_conduction_band_bottom_percent": {"O 2p": 41, "C 2p": 29, "N 2p": 25, "H 1s": 1, "the rest": 3}, "shares_of_the_highest_filled_state_percent": {"C 2p": 98, "O 2p": 1, "the rest": 1}, "shares_of_the_lowest_empty_state_percent": {"O 2p": 41, "C 2p": 31, "N 2p": 25, "H 1s": 2, "the rest": 2}}, "ground_state": {"method": "r²SCAN+rVV10", "program": "our DFT code", "energy_above_hull_meV_per_atom": 472, "magnetic_order": "none"}, "notes_on_the_results": {"notes": ["The remaining notes are on the crystal's structure and ground state.", "In our tests on crystals of molecules, so narrow a gap in r²SCAN+rVV10 was typically 25 to 40% narrower than HSE06's, which may itself be too narrow."]}, "run_times": {"this_property": ["Our DFT code, r²SCAN+rVV10 single point with density of states (78 atoms, 36 k-points, 252-point k-mesh for the density of states): 6.0 min on 16 vCPUs (Intel Xeon)."]}}